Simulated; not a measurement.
{"formula": "Rh2TiIn", "space_group": "P4/mmm", "property": "orbital make-up of the electronic states", "method": {"name": "r²SCAN, with Löwdin's projections of the states", "program": "our DFT code", "known_error": "In our tests on 61 crystals, our DFT code and VASP agreed within 0.05 eV on a centre and 1 point on a share nine times in ten, but another choice of orbitals often changes a share by 10 to 60% of itself, and typically moves a centre by 0.1 eV, or by 0.3 for an early metal's d and 0.7 for a metal's p."}, "notes": ["Our DFT code projects the states on free atoms' orbitals, made orthogonal by Löwdin's method, and our own script averages over energy, so counts and shares are approximate.", "A shell's centre is the mean energy of the middle 80% of its filled states, over all its element's atoms, and its marks are the means around their 10% and 90% points. Its count includes its share of the bonds, so a formally empty shell has one too.", "Energies are from the Fermi level, and states are counted down to −12 eV, or −17 for Ti 3d, In 5s and In 5p. A shell may have gaps between its marks, so its centre is a mean and needn't be a level. Weight in a distant band can pull a mark far out, and the centre too.", "Densities of states are of both spins, and are converged to about 5%, except beside narrow peaks and in dips. Those at the Fermi level are averaged over about 0.1 eV, so beside a steep edge they take in its tail.", "The rest of the states lies in shells that aren't named, such as most elements' outer s, or in no orbital, as between the atoms. Most metals' empty p shells aren't projected on, so their neighbours' counts and shares take in part of that weight.", "These states are calculated without spin–orbit coupling, which would split In 5p."], "caution": "The crystal's structure or ground state is in some doubt; see the notes after the results.", "structure": {"cell": {"a": 3.062, "c": 6.697}, "sites": [["Rh", "2g", 0, 0, 0.222], ["Ti", "1c", 0.5, 0.5, 0], ["In", "1d", 0.5, 0.5, 0.5]], "relaxed_in": "r²SCAN", "starting_structure": "a calculated one from the Alexandria database"}, "values": {"filled_shells": {"Rh 4d": {"electrons_per_atom": 8.4, "centre_eV": -3.09, "lower_mark_eV": -4.7, "upper_mark_eV": -1.5}, "Ti 3d": {"electrons_per_atom": 2.7, "centre_eV": -3.09, "lower_mark_eV": -4.7, "upper_mark_eV": -0.8}, "In 5s": {"electrons_per_atom": 1.0, "centre_eV": -6.93, "lower_mark_eV": -9.3, "upper_mark_eV": -3.1}, "In 5p": {"electrons_per_atom": 2.2, "centre_eV": -4.02, "lower_mark_eV": -7.6, "upper_mark_eV": -1.0}}, "states_at_the_fermi_level_per_eV_per_atom": 0.58, "mean_states_per_eV_per_atom_in_ranges_from_the_fermi_level": {"−1.5 to 0 eV": 0.39, "−0.3 to 0 eV": 0.52, "0 to 0.3 eV": 0.61, "0 to 1.5 eV": 0.93}, "shares_at_the_fermi_level_percent": {"Rh 4d": 53, "Ti 3d": 26, "In 5p": 12, "In 5s": 1, "the rest": 7}, "states_at_the_fermi_level_per_eV_per_atom_of_its_element": {"Rh 4d": 0.62, "Ti 3d": 0.59, "In 5s": 0.033, "In 5p": 0.28}}, "ground_state": {"method": "r²SCAN", "program": "our DFT code", "energy_above_hull_meV_per_atom": 39, "magnetic_order": "none"}, "notes_on_the_results": {"notes": ["Within 1.5 eV of the Fermi level the density of states, per eV and atom and averaged over about 0.1 eV, is highest (1.25) at +0.60 eV. Within 1.5 eV of the Fermi level it is lowest (0.22) at −0.70 eV.", "The remaining notes are on the crystal's structure and ground state.", "The crystal lies 39 meV per atom above another structure of this formula, one from OQMD in space group I4/mmm."]}, "run_times": {"this_property": ["Our DFT code, r²SCAN single point with density of states (4 atoms, 864 k-points, 4,410-point k-mesh for the density of states): 19 s on 4 vCPUs (AMD EPYC)."]}}